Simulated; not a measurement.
{"formula": "Ca2BiSbO6", "space_group": "R3", "property": "Pockels effect", "method": {"name": "r²SCAN perturbation theory for χ⁽²⁾, the Raman tensors, the Born charges and the vibrations at Γ, in a clamped cell at 0 K and at low optical frequency", "program": "The DFT code, with our own scripts for combining those by Veithen, Gonze and Ghosez's formula", "known_error": "In our tests on ten bulk crystals with gaps over 1.5 eV in r²SCAN, a main entry was typically 16% from the measured one and 0.6 to 1.3 times it, but three or four times off against films of AlN and GaN, and other entries were rougher."}, "notes": ["r is in Voigt's notation, with x along a and z along c. Symmetry gives the entries that aren't listed, and all change sign in the inverted crystal.", "Each largest value is over all polarisations of the light and directions of the field. The field's sense, which isn't given, is the one that makes r positive, and its parts' signs follow that.", "A field E changes the refractive index n by −n³rE/2.", "Where a cation has a lone pair, as Pb, Bi and Sn can, r²SCAN can greatly overstate the polar distortion, as it did in PbTiO₃ and Sn₂P₂S₆.", "The tests that give the known error had no compound of Bi.", "The values leave out spin–orbit coupling.", "The remaining notes are on the crystal's structure and ground state.", "With spin–orbit coupling a gap in r²SCAN is usually too narrow, so it needn't be nearer the real one than the gap without."], "structure": {"cell": {"a": 5.733, "c": 14.983}, "sites": [["Ca", "3a", 0, 0, 0], ["Ca", "3a", 0, 0, 0.4904], ["Bi", "3a", 0, 0, 0.2196], ["Sb", "3a", 0, 0, 0.7064], ["O", "9b", 0.0155, 0.3912, 0.4386], ["O", "9b", 0.0721, 0.6899, 0.2853]], "relaxed_in": "r²SCAN", "starting_structure": "a calculated one from the Alexandria database"}, "values": {"largest_r_pm_per_V": 6.53, "largest_n3r_pm_per_V": 61.0, "largest_n3r_over_the_permittivity_along_the_field_pm_per_V": 2.93, "of_the_largest_r": {"light_polarised": "along c", "field": "along c", "electrons_part_pm_per_V": 1.18, "ions_part_pm_per_V": 5.35, "clamped_permittivity_along_the_field": 20.8, "vibrations_that_give_most": [{"frequency_cm-1": 121, "part_pm_per_V": 3.44, "kinetic_energy": "48% on Bi, 21% on O, 17% on Sb and 14% on Ca"}, {"frequency_cm-1": 291, "part_pm_per_V": 0.65, "kinetic_energy": "77% on O and 15% on Sb"}]}, "r_pm_per_V": {"r33": 6.53, "r51": 2.66, "r13": 2.45, "r11": -0.8, "r22": 0.64, "r41": 0.26}, "electrons_parts_pm_per_V": {"r33": 1.18, "r51": 0.45, "r13": 0.45, "r11": -0.16, "r22": -0.21, "r41": 0.0}, "ions_parts_pm_per_V": {"r33": 5.35, "r51": 2.21, "r13": 2.0, "r11": -0.64, "r22": 0.85, "r41": 0.26}, "refractive_indices_for_light_polarised": {"across c": 2.116, "along c": 2.106}}, "ground_state": {"method": "r²SCAN", "program": "dft", "energy_above_hull_meV_per_atom": 43, "magnetic_order": "none"}, "notes_on_the_results": {"notes": ["The electrons' response keeps r²SCAN's own gap, which is about 3.3 eV on its k-mesh, though a mesh can miss the band edges. The cell is clamped, as above its acoustic resonances, so the part that a piezoelectric strain adds is left out.", "The product n³r is largest for about the same light and field as r.", "The ratio of n³r to the clamped permittivity along the field is largest for about the same light and field as r.", "The remaining notes are on the crystal's structure and ground state.", "Without spin–orbit coupling, a wide gap in r²SCAN of an oxide of Bi is typically within about 10% of the measured edge of absorption."]}, "run_times": {"this_property": ["r²SCAN DFPT Raman tensors and χ⁽²⁾ with their ground state (10 atoms, 3×3×3 k-mesh, 4×4×4 k-mesh for the density and further k-points of its own for the field's response): 48 s on 16 vCPUs (Intel Xeon).", "r²SCAN DFPT Γ-point phonons, permittivity and Born charges with their ground state (10 atoms, 4×4×4 k-mesh, further k-points of its own for the field's response): 33 s on 16 vCPUs (Intel Xeon).", "Together these used 22 vCPU-minutes."]}}